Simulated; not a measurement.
{"formula": "Ba5Sr4Mg", "space_group": "P4/mmm", "property": "magnetic moments under pressure", "method": {"name": "r²SCAN, from cells of slightly less and more volume with the shape and atoms relaxed, at 0 K", "program": "dft", "known_error": "In our tests of r²SCAN on three strongly magnetic metals, the net moment's fall with pressure was within 12% of the measured one in two of them, but three times too small in YFe₂, and in 29 crystals whose d ln m/d ln V was 1 or more, another meta-GGA found no magnetic order in half, and typically differed by a factor of two in the rest."}, "caution": "Some of these results are doubtful; see the notes after them.", "values": {"log_moment_slope_with_log_volume": -0.18, "hydrostatic_bulk_modulus_GPa": 10.7}, "structure": {"cell": {"a": 4.283, "c": 31.727}, "sites": [["Ba", "1a", 0, 0, 0], ["Ba", "2g", 0, 0, 0.2142], ["Ba", "2g", 0, 0, 0.4304], ["Sr", "2h", 0.5, 0.5, 0.1058], ["Sr", "2h", 0.5, 0.5, 0.3206], ["Mg", "1d", 0.5, 0.5, 0.5]], "relaxed_in": "r²SCAN", "starting_structure": "a calculated one from the Alexandria database"}, "ground_state": {"method": "r²SCAN", "program": "dft", "energy_above_hull_meV_per_atom": 14, "magnetic_order": "ferrimagnetic", "kind_of_order_is_decided_in_this_method": false}, "notes_on_the_results": {"notes": ["With 2% less and more volume (steps of 0.02 in ln V), and the shape and atoms relaxed, in the same magnetic order, the pressure changes by +0.22 and −0.21 GPa, which is a bulk modulus of 10.7 GPa. Each 1% of volume changes a by 0.37% and c by 0.25%.", "The integral of the spin density's size, which is 0.49 μB per atom, changes by +0.36% when squeezed and by −0.37% when stretched, so d ln m/d ln V is −0.18. The net moment changes by −0.033 and +0.023 μB per formula unit.", "Its elastic constants didn't settle whether the structure is mechanically stable, and these results are for it with its symmetry kept.", "The remaining notes are on the crystal's structure and ground state.", "DFT often gives a metal weak moments that the real one lacks, so this one's may not be real."]}, "run_times": {"this_property": ["r²SCAN relaxation in a fixed cell, 6 runs (10 atoms, 144 k-points, spin-polarised): from 32 s (1 step) to 2.5 min (3 steps) on 16 vCPUs (AMD EPYC), summing to 6.7 min."]}}